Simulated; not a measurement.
{"formula": "KNaRhF6", "space_group": "P312", "property": "a calculation that gave no result", "of": {"calculation": "magnetocrystalline anisotropy", "settings": {"functional": "r2SCAN", "self-consistent": false}}, "method": {"name": "magnetocrystalline anisotropy, for the crystal as relaxed in r²SCAN", "program": "dft"}, "notes": ["The remaining notes are on the crystal's structure and ground state.", "r²SCAN can choose the wrong magnetic order, or give one to a crystal that really has none."], "caution": "The crystal's structure or ground state is in some doubt; see the notes after the results.", "structure": {"cell": {"a": 5.635, "c": 5.483}, "sites": [["K", "1a", 0, 0, 0], ["Na", "1d", "1/3", "2/3", 0.5], ["Rh", "1f", "2/3", "1/3", 0.5], ["F", "6l", 0.3892, 0.0492, 0.6984]], "relaxed_in": "r²SCAN", "starting_structure": "a calculated one from the Alexandria database"}, "ground_state": {"method": "r²SCAN", "program": "dft", "energy_above_hull_meV_per_atom": 21, "magnetic_order": "antiferromagnetic", "kind_of_order_is_decided_in_this_method": false}, "notes_on_the_results": {"notes": ["The anisotropy is not settled, since second variation couldn't be solved, and self-consistent runs alone aren't made for an order of so low a symmetry. The finest k-mesh has 45 points, with a smearing of 0.05 eV.", "The remaining notes are on the crystal's structure and ground state.", "The magnetic order is undecided, since the lowest states are too close to rank with confidence.", "The gap depends on the order: in r²SCAN and on the same k-points, another state, with a net moment of 1.0 μB per formula unit, has a gap that is 0.11 eV narrower.", "Without a U, the gap in r²SCAN of a compound with moments on an open d shell can be several times too narrow.", "The ground state leaves out spin–orbit coupling, which is strong on Rh, and can change or remove the moments, and with them the order and any gap."]}, "run_times": {"this_calculation": ["r²SCAN single point with force-theorem magnetic anisotropy, stopped by an error (18 atoms, 45 k-points, spin-polarised): 1.7 min on 16 vCPUs (Intel Xeon).", "r²SCAN single point (18 atoms, 45 k-points, spin-polarised): 2.2 min on 4 vCPUs (Intel Xeon).", "pymatgen, Ewald sums of magnetic dipoles: 1 s on 4 vCPUs (Intel Xeon).", "Together these used 37 vCPU-minutes."]}}